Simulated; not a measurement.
{"material": "amorphous Hf₄₄Ba₂₇Si₂₀Al₉ oxide", "nominal_atomic_percent": {"Al": 3.35, "Ba": 10.06, "Hf": 16.39, "O": 62.76, "Si": 7.45}, "how_its_cells_were_made": "The learned potential PET-MAD-S 1.6 cooled 6 melts of about 99 atoms (starting temperature 4400 to 4500 K) at 98 to 99 K/ps, with its pressure corrected to DFT's, to 45% of their starting temperature, and then to 300 K in a few ps. VASP, in r²SCAN+rVV10 without spin, then relaxed each glass's atoms and volume at 0 K. Springs kept the hot anions from pairing. So fast a quench leaves more disorder than a real glass has, and the composition may really crystallise or unmix.", "cell": "Number 1 of 6. One cell's values scatter about the glass's.", "atoms_in_the_cell": {"Al": 4, "Ba": 10, "Hf": 16, "O": 62, "Si": 7}, "structure": {"method": "A learned potential's quench, last relaxed in r²SCAN+rVV10 by our DFT code.", "cubic_cell_side_angstrom": 11.497, "positions_angstrom": {"Al": [[4.89, 4.06, 10.35], [7.16, 0.68, 3.06], [0.84, 8.83, 10.12], [3.79, 9.97, 6.95]], "Ba": [[8.72, 10.71, 0.16], [5.98, 1.06, 8.18], [8.75, 3.59, 2.26], [3.12, 7.29, 4.71], [1.32, 1.19, 2.11], [7.8, 5.4, 7.59], [10.66, 2.08, 8.05], [4.77, 3.29, 3.3], [2.94, 6.55, 0.62], [2.08, 0.4, 9.42]], "Hf": [[6.64, 6.72, 0.14], [10.73, 4.95, 5.13], [5.2, 0.85, 0.48], [9.12, 7.07, 2.26], [8.93, 10.99, 6.13], [0.92, 10.4, 5.7], [10.68, 6.02, 11.16], [6.58, 8.91, 5.9], [5.89, 9.11, 2.06], [4.69, 6.61, 8.17], [10.32, 8.28, 5.04], [2.81, 1.47, 5.89], [10.04, 9.62, 8.62], [4.48, 9.26, 10.08], [1.86, 4.53, 7.23], [4.18, 11.01, 3.78]], "O": [[5.3, 8.4, 0.18], [7.37, 2.06, 4.22], [5.67, 5.04, 0.1], [0.45, 4.51, 11.06], [10.97, 11.04, 1.73], [7.0, 10.91, 6.39], [3.17, 3.08, 6.88], [2.18, 2.71, 4.23], [8.59, 6.05, 0.23], [7.61, 5.8, 2.89], [4.69, 8.96, 8.04], [9.38, 1.41, 5.74], [10.62, 6.0, 1.66], [1.58, 2.13, 11.28], [3.99, 9.31, 2.67], [6.74, 1.76, 1.7], [3.13, 4.26, 10.68], [2.45, 9.42, 10.27], [10.59, 9.68, 6.67], [1.05, 5.88, 8.47], [10.61, 10.79, 4.49], [6.43, 8.0, 4.0], [7.7, 8.25, 1.35], [6.57, 9.92, 9.64], [2.23, 11.28, 4.44], [0.38, 7.56, 11.22], [6.32, 10.76, 0.9], [3.73, 0.19, 7.3], [9.22, 11.38, 8.13], [10.01, 6.02, 9.12], [0.71, 8.58, 4.68], [3.25, 6.0, 7.0], [8.48, 9.17, 5.18], [11.32, 10.33, 9.95], [1.42, 5.16, 5.12], [8.7, 11.38, 2.83], [9.91, 8.89, 2.92], [10.62, 6.69, 6.59], [6.17, 10.78, 3.46], [11.45, 3.91, 3.5], [6.1, 7.14, 6.73], [2.52, 4.85, 2.71], [5.32, 5.51, 4.34], [8.09, 8.71, 7.72], [0.02, 8.16, 8.63], [5.44, 6.88, 2.03], [7.54, 2.85, 6.93], [4.5, 1.23, 4.84], [1.43, 3.22, 8.91], [1.0, 0.71, 6.71], [4.35, 11.28, 10.49], [3.95, 0.78, 2.04], [6.76, 7.23, 9.59], [8.99, 3.95, 5.03], [11.33, 4.03, 6.77], [8.89, 8.76, 10.07], [5.36, 2.37, 10.6], [5.38, 4.82, 8.81], [3.91, 7.21, 9.85], [2.16, 9.43, 6.83], [9.81, 6.54, 4.18], [4.62, 9.64, 5.43]], "Si": [[1.66, 3.54, 10.5], [1.57, 4.16, 3.79], [6.19, 6.46, 3.42], [8.24, 2.55, 5.52], [7.47, 8.66, 9.23], [10.09, 10.54, 2.97], [11.19, 6.62, 8.16]]}}, "density": {"method": "The volume that VASP's r²SCAN+rVV10 gave after the learned potential's quench.", "known_error": "It was 4% from the measured density (root mean square) in 45 oxide glasses and dense films.", "g_per_cm3": 6.04}, "thermal_conductivity": {"method": "Calculated by the harmonic theory of Allen and Feldman, in r²SCAN+rVV10 without spin, by our plane-wave PAW DFT code. That relaxed the cell's atoms again at its volume, to 0.003 eV/Å, and found its force constants by perturbation theory, at 500 eV and Γ. They were interpolated to 4×4×4 wavevectors, with the long-ranged forces of the Born charges. A mode's diffusivity sums its couplings to the others by the heat flux, and we gave that sum's delta function a Gaussian's standard deviation of 1.1 meV, which is four spacings of the lower half of the modes. The modes have Bose–Einstein statistics, and the structure is frozen at every temperature. Anharmonicity, the long free paths of sound waves, any electrons' heat and a film's interfaces are left out.", "known_error": "It usually reads low, and it failed its check on films. For about 55 bulk oxide glasses at room temperature, it gave a median 0.8 of the measured value, and 0.65 to 1.1 for eight in ten. About a quarter of those were measured as diffusivities, which we multiplied by our own heat capacities. For 19 oxide and nitride films the median was 0.8 too, but that range was 0.5 to 1.6, and it predicted the changes between one laboratory's films no better than assuming none. In–Zn and In–Ga–Zn oxides read 0.45 to 0.75, and no oxide of Hf or Zr could be checked. Other temperatures are nearly unchecked, and the cold values can be much lower still, as Si₃N₄'s was at 100 K.", "at_300_k_w_per_m_k": 0.503, "along_x_y_and_z_at_300_k_w_per_m_k": [0.531, 0.491, 0.486], "by_temperature_w_per_m_k": {"100 K": 0.292, "150 K": 0.372, "200 K": 0.43, "250 K": 0.472, "300 K": 0.503, "400 K": 0.542, "500 K": 0.565, "600 K": 0.579}}, "dielectric_response": {"method": "Perturbation theory in r²SCAN+rVV10 by our DFT code, on a shifted 2×2×2 mesh, with the ions' part from the harmonic modes at Γ. One soft mode can dominate that part in a cell.", "known_error": "These weren't themselves checked against measurements. In 356 oxide cells both constants were a median 2% above those of a method in VASP, whose static constant erred by about 25% against measured oxides. That one was 1.6 to 1.8 times too high for five of nine films with much La or Zr, and only 0.4 to 0.6 of the four highest measured constants, those of Nb₂O₅, SrTa₂O₆, LaLuO₃ and a bismuth borate.", "electronic_dielectric_constant": 3.28, "static_dielectric_constant": 13.3, "mean_born_charges_e": {"Al": 2.78, "Ba": 2.73, "Hf": 4.49, "O": -2.13, "Si": 3.14}}, "run_times": ["r²SCAN+rVV10 relaxation, perturbation theory with a field and Allen–Feldman sums in our DFT code (99 atoms): 907 s on 16 vCPUs (AMD EPYC)."]}